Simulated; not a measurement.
{"formula": "RaYbF5", "space_group": "C2/c", "property": "band gap", "method": {"name": "HSE06, without phonons or spin–orbit coupling", "program": "dft", "known_error": "We have no test on such magnets, and in our tests on 44 magnetic insulators of 3d metals HSE06 missed the measured gap by 0.7 eV on average."}, "notes": ["Spin–orbit coupling, which is left out, splits a partly filled f shell, and may change this gap markedly.", "Coordinates of k are in the reciprocal axes of the conventional cell.", "The remaining notes are on the crystal's structure and ground state.", "Nearly all the compounds of Ra from which the hull is built are copies of like elements' compounds, so a missing competing phase is likelier than usual.", "r²SCAN binds trivalent Yb too weakly, by about 0.6 eV for each Yb atom beyond its usual error, and divalent YbCl₂ by 0.4, in our tests against measurement. It also puts Yb's filled 4f levels too high, which narrows the gap of a compound of divalent Yb or closes it.", "r²SCAN can choose the wrong magnetic order, or give one to a crystal that really has none."], "caution": "The crystal's structure or ground state is in some doubt; see the notes after the results.", "structure": {"cell": {"a": 4.476, "b": 16.304, "c": 5.915, "beta": 92.33}, "sites": [["Ra", "4e", 0, 0.1701, 0.25], ["Yb", "4e", 0, 0.4284, 0.25], ["F", "4e", 0, 0.8876, 0.25], ["F", "8f", 0.0141, 0.3205, 0.0196], ["F", "8f", 0.2206, 0.4677, 0.5883]], "relaxed_in": "r²SCAN", "starting_structure": "a guess, made by putting other elements into another crystal's structure, with its cell estimated from like compounds, by learned potentials and a fit to DFT's volumes"}, "values": {"band_gap_eV": 6.46, "gap_type": "direct", "valence_top_at": "Γ", "conduction_bottom_at": "Γ", "least_direct_gap_eV": 6.46, "band_gap_with_spin_orbit_eV": null}, "ground_state": {"method": "r²SCAN", "program": "dft", "energy_above_hull_meV_per_atom": 10, "band_gap_eV": 1.21, "band_gap_with_spin_orbit_eV": 0.88, "magnetic_order": "ferromagnetic", "kind_of_order_is_decided_in_this_method": false}, "notes_on_the_results": {"notes": ["Both edges belong to the minority spin.", "The conduction bands are as low at the zone-boundary point k = (0, 1, 0), to within 0.01 eV.", "HSE06 with spin–orbit coupling isn't set up here for magnets. The change that the coupling makes in r²SCAN would leave a gap of 6.12 eV, but what it does to this partly filled shell there needn't hold in HSE06.", "The remaining notes are on the crystal's structure and ground state.", "The magnetic order is undecided, since the lowest states are too close to rank with confidence.", "The magnetic order is in doubt, since the runs that ranked the orders may have filled the orbitals differently."]}, "run_times": {"this_property": ["HSE06 single point with band energies (14 atoms, 36 k-points, bands at 5 k-points, spin-polarised): 4.2 min on 32 vCPUs (Intel Xeon)."]}}